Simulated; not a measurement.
{"formula": "Ba3Pt2Bi7", "space_group": "P2/m", "property": "plasma frequency and Fermi velocity", "method": {"name": "r²SCAN+rVV10", "program": "The DFT code and BoltzTraP2 26.3.1", "known_error": "In our tests on 28 metals, its plasma frequencies missed the measured ones by 13% in the median and were mostly too high, most of all in the magnets Fe and FeSn, at 1.7 and 2.6 times the measured."}, "notes": ["BoltzTraP2 interpolated the bands from 1184 irreducible k-points. The sums over the Fermi surface are at 300 K, without spin–orbit coupling. The plasma frequency is Drude's, unscreened. All electrons are taken to have one mean free path λ, which isn't calculated. Correlations that make electrons heavier are left out."], "values": {"plasma_frequency_eV": 3.09, "rms_fermi_velocity_1e5_m_per_s": 4.88, "resistivity_times_mean_free_path_1e-16_ohm_m2": 26.6, "lowest_plasma_frequency_eV": 2.48, "highest_plasma_frequency_eV": 3.36, "resistivity_times_mean_free_path_along_best_axis_1e-16_ohm_m2": 22.8, "resistivity_times_mean_free_path_along_worst_axis_1e-16_ohm_m2": 39.0}, "structure": {"cell": {"a": 5.085, "b": 4.999, "c": 15.118, "beta": 95.62}, "sites": [["Ba", "1a", 0, 0, 0], ["Ba", "2n", 0.3145, 0.5, 0.6308], ["Pt", "2m", 0.0527, 0, 0.254], ["Bi", "1e", 0.5, 0.5, 0], ["Bi", "2m", 0.2119, 0, 0.435], ["Bi", "2m", 0.4542, 0, 0.8237], ["Bi", "2n", 0.099, 0.5, 0.1754]], "relaxed_in": "r²SCAN+rVV10", "starting_structure": "a calculated one from the Alexandria database"}, "ground_state": {"method": "r²SCAN+rVV10", "program": "dft", "energy_above_hull_meV_per_atom": 59, "magnetic_order": "none"}, "notes_on_the_results": {"notes": ["The plasma frequency is 3.36 eV at 2° from the normal to the bc plane, 3.35 along b and 2.48 at 2° from c, with a root mean square of 3.09. On their own k-mesh, these sums have 0.49 states per eV and atom at the Fermi level.", "The resistivity times λ is 22.8 × 10⁻¹⁶ Ω m² along b, 23.1 at 2° from the normal to the bc plane and 39.0 at 2° from c, with a harmonic mean of 26.6."]}, "run_times": {"this_property": ["r²SCAN+rVV10 single point with band energies, 7 runs (12 atoms, 112 k-points): from 17 s (bands at 66 k-points) to 93 s (bands at 1,184 k-points) on 16 vCPUs (AMD EPYC), summing to 5.7 min.", "BoltzTraP2, band interpolation and Boltzmann transport, 4 runs (12 atoms, 6 bands): from 3 s (418 irreducible k-points) to 9 s (1,184 irreducible k-points) on 4 vCPUs (AMD EPYC), summing to 21 s.", "Together these used 93 vCPU-minutes."]}}